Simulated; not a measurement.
{"formula": "Ti2MnNiPd2Al2", "space_group": "P-4m2", "property": "orbital make-up of the electronic states", "method": {"name": "r²SCAN, with Löwdin's projections of the states", "program": "our DFT code", "known_error": "In our tests on 61 crystals, our DFT code and VASP agreed within 0.05 eV on a centre and 1 point on a share nine times in ten, but another choice of orbitals often changes a share by 10 to 60% of itself, and typically moves a centre by 0.1 eV, or by 0.3 for an early metal's d and 0.7 for a metal's p."}, "notes": ["Our DFT code projects the states on free atoms' orbitals, made orthogonal by Löwdin's method, and our own script averages over energy, so counts and shares are approximate.", "A shell's centre is the mean energy of the middle 80% of its filled states, over all its element's atoms, and its marks are the means around their 10% and 90% points. Its count includes its share of the bonds, so a formally empty shell has one too.", "Energies are from the Fermi level, and states are counted down to −12 eV, or −17 for Ti 3d and Al 3p. A shell may have gaps between its marks, so its centre is a mean and needn't be a level. Weight in a distant band can pull a mark far out, and the centre too.", "Densities of states are of both spins, and are converged to about 5%, except beside narrow peaks and in dips. Those at the Fermi level are averaged over about 0.1 eV, so beside a steep edge they take in its tail.", "The rest of the states lies in shells that aren't named, such as most elements' outer s, or in no orbital, as between the atoms. Most metals' empty p shells aren't projected on, so their neighbours' counts and shares take in part of that weight."], "values": {"filled_shells": {"Ti 3d": {"electrons_per_atom": 2.8, "centre_eV": -2.5, "lower_mark_eV": -5.5, "upper_mark_eV": -0.6}, "Mn 3d": {"electrons_per_atom": 6.1, "centre_eV": -1.43, "lower_mark_eV": -3.3, "upper_mark_eV": -0.9}, "Ni 3d": {"electrons_per_atom": 8.9, "centre_eV": -2.1, "lower_mark_eV": -3.4, "upper_mark_eV": -1.0}, "Pd 4d": {"electrons_per_atom": 9.2, "centre_eV": -4.61, "lower_mark_eV": -5.8, "upper_mark_eV": -2.7}, "Al 3p": {"electrons_per_atom": 2.6, "centre_eV": -3.54, "lower_mark_eV": -6.2, "upper_mark_eV": -1.1}}, "states_at_the_fermi_level_per_eV_per_atom": 0.46, "mean_states_per_eV_per_atom_in_ranges_from_the_fermi_level": {"−1.5 to 0 eV": 0.83, "−0.3 to 0 eV": 0.41, "0 to 0.3 eV": 0.59, "0 to 1.5 eV": 0.87}, "shares_at_the_fermi_level_percent": {"Ti 3d": 38, "Pd 4d": 15, "Ni 3d": 15, "Al 3p": 13, "Mn 3d": 10, "the rest": 10}, "states_at_the_fermi_level_per_eV_per_atom_of_its_element": {"Ti 3d": 0.69, "Mn 3d": 0.38, "Ni 3d": 0.54, "Pd 4d": 0.27, "Al 3p": 0.24}}, "structure": {"cell": {"a": 4.247, "c": 6.069}, "sites": [["Ti", "2g", 0, 0.5, 0.2487], ["Mn", "1a", 0, 0, 0], ["Ni", "1c", 0.5, 0.5, 0.5], ["Pd", "1b", 0.5, 0.5, 0], ["Pd", "1d", 0, 0, 0.5], ["Al", "2g", 0, 0.5, 0.7495]], "relaxed_in": "r²SCAN", "starting_structure": "a calculated one from the Open Quantum Materials Database"}, "ground_state": {"method": "r²SCAN", "program": "our DFT code", "energy_above_hull_meV_per_atom": 48, "magnetic_order": "none"}, "notes_on_the_results": {"notes": ["Within 1.5 eV of the Fermi level the density of states, per eV and atom and averaged over about 0.1 eV, is highest (1.71) at −1.10 eV. It stays above half of that from −2.78 to −0.93 eV, which reaches beyond those 1.5 eV. Within 1.5 eV of the Fermi level it is lowest (0.40) at −0.25 eV."]}, "run_times": {"this_property": ["Our DFT code, r²SCAN single point with density of states (8 atoms, 486 k-points, 2,816-point k-mesh for the density of states): 20 s on 16 vCPUs (AMD EPYC)."]}}